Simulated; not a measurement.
{"formula": "Cs2MnAuBr6", "space_group": "I4/mmm", "property": "magnetic ground state among collinear orders", "method": {"name": "r²SCAN+U+rVV10 (U = 1.7 eV on Mn)", "program": "dft", "known_error": "On oxides and halides with a U in our tests, it told rightly whether a magnet has a net moment or is an antiferromagnet in 158 of 184, missed measured ordered moments by 0.3 μB on average, and gave an order to 10 of 11 that really have none. Its competing phases and elements may have used any of our builds. Put on one zero, their energies agreed within 0.13 meV per atom in nine of ten, but about one magnetic run in fifty ended in another state."}, "notes": ["The moments are spins alone, and a site's is that within a sphere whose radius is about 0.4 of its atom's shortest bond.", "A label such as Br2 counts that element's sites, in the structure's order.", "The values with spin–orbit coupling rest on a further run, with no atom moved and the spins started along c. All the others leave it out.", "In our tests on five chlorides and bromides, the gap in r²SCAN with a U was up to 1.5 eV too narrow."], "caution": "Some of these results are doubtful; see the notes after them.", "values": {"magnetic_order": "ferrimagnetic", "kind_of_order_is_decided_in_this_method": true, "net_moment_μB_per_formula_unit": 4.0, "magnetisation_T": 0.15, "site_moments_μB": {"Mn": 4.32, "Au": -0.3, "Br2": -0.07}, "with_spin_orbit": {"sizes_of_spin_moments_μB": {"Mn": 4.33, "Au": 0.31}, "net_spin_moment_μB_per_formula_unit": 4.01}, "without_it_on_the_same_k_points": {"sizes_of_spin_moments_μB": {"Mn": 4.32, "Au": 0.3}, "net_spin_moment_μB_per_formula_unit": 4.0}, "list_of_orders_from_another_structure_or_filling": [{"order": "parallel spins on Mn with Au opposed", "energy_meV_per_magnetic_atom": 0}, {"order": "spins opposed in 1/4 of the Mn–Mn pairs at 7.60 Å", "energy_meV_per_magnetic_atom": 39}, {"order": "spins opposed in half of the Mn–Mn pairs at 7.60 Å", "energy_meV_per_magnetic_atom": 63}, {"order": "spins opposed in all of the Mn–Mn pairs at 7.60 Å", "energy_meV_per_magnetic_atom": 138}]}, "structure": {"cell": {"a": 7.519, "c": 11.29}, "sites": [["Cs", "4d", 0, 0.5, 0.25], ["Mn", "2a", 0, 0, 0], ["Au", "2b", 0, 0, 0.5], ["Br", "4e", 0, 0, 0.2219], ["Br", "8h", 0.2563, 0.2563, 0]], "relaxed_in": "r²SCAN+U+rVV10 (U = 1.7 eV on Mn)", "starting_structure": "a calculated one from the Alexandria database"}, "ground_state": {"method": "r²SCAN+U+rVV10", "program": "dft", "energy_above_hull_meV_per_atom": 63}, "notes_on_the_results": {"notes": ["By their coarse meshes of k-points, the list's energies can be several meV off.", "The runs in the list of orders had another structure, spin state or filling of the orbitals than the ground state, so their energies don't measure the coupling of its spins.", "The crystal's relaxation moved far from the starting structure.", "The pairs that Br bridges at over 140° are Au–Br–Mn at 5.32 Å (180°) and 5.65 Å (180°), all opposed.", "This is the lowest state found from eight collinear starts. The list's distances and energies, per Mn, are from rougher runs with fewer k-points, on the structure to which parallel spins first relaxed. With the two compared states relaxed and with the full k-points, the best other state whose large spins aren't parallel lies 1.9 meV per Mn higher. The best other state turns over less often than the simplest orders do, as with two layers up and two down, or unevenly, as with one spin in four. Against parallel spins, the lowest of the simplest lies at +63 meV per Mn in the rougher runs. The list leaves out further states, from +97 up.", "Parallel spins gain 79 meV per Mn by a distortion that changes the crystal's symmetry, to which an opposed order led, and the comparison allows for that."]}}